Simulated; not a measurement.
{"material": "amorphous La₄₆Hf₃₁Al₂₃ oxide", "nominal_atomic_percent": {"Al": 8.66, "Hf": 11.68, "La": 17.33, "O": 62.34}, "how_its_cells_were_made": "The learned potential PET-MAD-S 1.6 cooled 6 melts of about 100 atoms (starting temperature 4400 to 4500 K) at 96 to 99 K/ps, with its pressure corrected to DFT's, to 45% of their starting temperature, and then to 300 K in a few ps. VASP, in r²SCAN+rVV10 without spin, then relaxed each glass's atoms and volume at 0 K. Springs kept the hot anions from pairing. So fast a quench leaves more disorder than a real glass has, and the composition may really crystallise or unmix.", "cell": "Number 6 of 6. One cell's values scatter about the glass's.", "atoms_in_the_cell": {"Al": 9, "Hf": 11, "La": 17, "O": 61}, "structure": {"method": "A learned potential's quench, last relaxed in r²SCAN+rVV10 by our DFT code.", "cubic_cell_side_angstrom": 11.234, "positions_angstrom": {"Al": [[5.2, 10.24, 9.54], [0.33, 8.11, 4.95], [8.62, 7.1, 1.09], [9.46, 8.86, 2.58], [2.23, 5.8, 8.93], [1.18, 3.77, 5.49], [1.12, 1.97, 8.14], [4.3, 4.58, 6.37], [5.66, 7.48, 10.73]], "Hf": [[4.4, 1.71, 8.19], [2.55, 5.46, 3.37], [10.49, 8.28, 9.69], [3.91, 7.98, 4.9], [9.43, 2.69, 8.94], [0.76, 2.21, 2.43], [4.64, 7.05, 7.97], [6.35, 1.44, 0.17], [8.02, 11.09, 8.3], [8.38, 3.71, 1.09], [10.56, 6.01, 7.43]], "La": [[4.06, 4.02, 0.12], [0.26, 4.66, 0.02], [9.85, 5.02, 3.85], [7.45, 5.44, 9.35], [2.19, 7.81, 0.28], [5.61, 10.64, 5.81], [6.15, 5.78, 3.54], [5.07, 9.85, 1.99], [9.62, 11.05, 0.31], [1.58, 10.44, 3.24], [7.45, 3.42, 6.05], [8.46, 1.37, 3.42], [1.95, 9.5, 7.87], [2.15, 0.57, 10.89], [7.86, 7.73, 6.06], [10.73, 0.47, 5.98], [4.43, 2.26, 3.91]], "O": [[8.08, 1.36, 9.81], [4.0, 4.29, 2.52], [2.45, 5.38, 10.61], [11.04, 0.89, 3.79], [9.33, 2.93, 4.86], [10.25, 3.15, 1.89], [0.64, 5.12, 8.61], [9.16, 9.94, 9.42], [7.26, 7.0, 0.03], [4.62, 8.01, 0.73], [8.33, 7.51, 2.8], [0.79, 0.26, 7.93], [1.84, 2.82, 0.78], [9.16, 3.98, 10.42], [6.09, 10.67, 11.01], [5.98, 8.38, 4.64], [5.27, 3.37, 7.53], [0.99, 3.87, 3.69], [3.58, 10.8, 9.25], [9.36, 5.54, 1.28], [9.07, 4.3, 7.76], [7.95, 10.12, 6.57], [3.47, 5.29, 7.83], [0.76, 9.58, 10.22], [6.56, 6.57, 7.59], [2.65, 2.33, 8.81], [9.56, 8.58, 0.74], [8.2, 1.64, 1.12], [4.57, 6.34, 5.92], [5.47, 4.09, 5.02], [8.78, 10.45, 2.52], [4.09, 8.76, 6.85], [3.81, 9.89, 4.08], [5.98, 0.06, 8.27], [0.39, 0.47, 1.22], [4.03, 6.86, 3.22], [2.89, 4.13, 5.33], [0.25, 7.81, 8.0], [0.83, 9.69, 5.61], [6.59, 1.3, 4.83], [2.88, 10.09, 1.23], [6.56, 3.59, 0.15], [0.12, 6.92, 10.78], [2.44, 1.34, 3.21], [5.55, 8.56, 9.3], [1.5, 5.99, 1.87], [0.06, 5.05, 5.83], [11.01, 8.65, 3.34], [4.72, 1.9, 10.32], [8.96, 1.38, 7.39], [5.17, 6.01, 9.89], [7.58, 3.96, 2.89], [0.0, 2.3, 9.49], [1.9, 7.25, 4.69], [0.75, 2.45, 6.51], [9.15, 6.95, 8.67], [5.48, 1.11, 1.92], [7.92, 5.58, 5.12], [10.18, 7.32, 5.69], [2.82, 7.5, 9.07], [4.04, 1.0, 6.38]]}}, "density": {"method": "The volume that VASP's r²SCAN+rVV10 gave after the learned potential's quench.", "known_error": "It was 4% from the measured density (root mean square) in 45 oxide glasses and dense films.", "g_per_cm3": 6.49}, "thermal_conductivity": {"method": "Calculated by the harmonic theory of Allen and Feldman, in r²SCAN+rVV10 without spin, by our plane-wave PAW DFT code. That relaxed the cell's atoms again at its volume, to 0.003 eV/Å, and found its force constants by perturbation theory, at 500 eV and Γ. They were interpolated to 4×4×4 wavevectors, with the long-ranged forces of the Born charges. A mode's diffusivity sums its couplings to the others by the heat flux, and we gave that sum's delta function a Gaussian's standard deviation of 1 meV, which is four spacings of the lower half of the modes. The modes have Bose–Einstein statistics, and the structure is frozen at every temperature. Anharmonicity, the long free paths of sound waves, any electrons' heat and a film's interfaces are left out.", "known_error": "It usually reads low, and it failed its check on films. For about 55 bulk oxide glasses at room temperature, it gave a median 0.8 of the measured value, and 0.65 to 1.1 for eight in ten. About a quarter of those were measured as diffusivities, which we multiplied by our own heat capacities. For 19 oxide and nitride films the median was 0.8 too, but that range was 0.5 to 1.6, and it predicted the changes between one laboratory's films no better than assuming none. In–Zn and In–Ga–Zn oxides read 0.45 to 0.75, and no oxide of Hf or Zr could be checked. Other temperatures are nearly unchecked, and the cold values can be much lower still, as Si₃N₄'s was at 100 K.", "at_300_k_w_per_m_k": 0.745, "along_x_y_and_z_at_300_k_w_per_m_k": [0.742, 0.711, 0.782], "by_temperature_w_per_m_k": {"100 K": 0.384, "150 K": 0.523, "200 K": 0.625, "250 K": 0.696, "300 K": 0.745, "400 K": 0.806, "500 K": 0.839, "600 K": 0.859}}, "dielectric_response": {"method": "Perturbation theory in r²SCAN+rVV10 by our DFT code, on a shifted 2×2×2 mesh, with the ions' part from the harmonic modes at Γ. One soft mode can dominate that part in a cell.", "known_error": "These weren't themselves checked against measurements. In 356 oxide cells both constants were a median 2% above those of a method in VASP, whose static constant erred by about 25% against measured oxides. That one was 1.6 to 1.8 times too high for five of nine films with much La or Zr, and only 0.4 to 0.6 of the four highest measured constants, those of Nb₂O₅, SrTa₂O₆, LaLuO₃ and a bismuth borate.", "electronic_dielectric_constant": 3.89, "static_dielectric_constant": 19.1, "mean_born_charges_e": {"Al": 2.76, "Hf": 4.66, "La": 4.08, "O": -2.38}}, "run_times": ["r²SCAN+rVV10 relaxation, perturbation theory with a field and Allen–Feldman sums in our DFT code (98 atoms): 709 s on 16 vCPUs (AMD EPYC)."]}